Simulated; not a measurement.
{"formula": "Mg2PdF8", "space_group": "C2/m", "property": "lattice thermal conductivity", "of": {"temperature_K": 600}, "method": {"name": "the phonons' Boltzmann equation with three-phonon, four-phonon and isotope scattering, and wave-like tunnelling between branches, on forces from r²SCAN", "program": "The DFT code, phono3py 4.13 and FourPhonon 1.3, with our own scripts for the force constants", "known_error": "In our test of r²SCAN near 300 K on 7 crystals with such strongly damped phonons, it was typically a factor of 1.4 from the measured value, and mostly too low."}, "notes": ["The crystal is taken as perfectly ordered, and any mixing of its elements on one kind of site, as in a solid solution, would usually lower the conductivity, and greatly if their masses differ widely.", "The conductivity is a mean over directions, for the perfect lattice as it is at 0 K, whether or not that survives to this temperature.", "The force constants were fitted to the forces in 128 randomly displaced supercells, with Born charges found by perturbation theory with r²SCAN.", "The strongest bonds set the cubic forces' share, which says little of a loosely held atom.", "The carriers' medians are weighted by the heat that each mode carries, and that of the free path needn't be the product of the other two. These medians follow whichever modes still carry the heat, so more scattering can raise them.", "Branches are counted from the lowest at each wavevector.", "The phonons' mesh has 770 wavevectors, and a listed mode's share of the heat is that of all its equivalent wavevectors together. The modes nearest Γ also stand for the longer waves that the mesh misses, so their shares, and those of the lowest frequencies, depend on the mesh. The four-phonon rates are sampled at random, so the lifetime and share of a mode that is scattered mostly that way can be far off.", "Tunnelling between branches is in the conductivity, and is left out of the shares of the heat and of the medians.", "An element's sites are numbered in the order in which the structure lists them.", "Wavevectors q are in the reciprocal axes of the conventional cell.", "The remaining notes are on the crystal's structure and ground state.", "In our tests on compounds of Rh, Ir, Pd, Pt or Au with oxygen or a halogen, the gap in r²SCAN was typically 30 to 50% narrower than HSE06's, which may itself be too wide."], "caution": "Some of these results are doubtful; see the notes after them.", "structure": {"cell": {"a": 9.241, "b": 6.746, "c": 4.086, "beta": 91.62}, "sites": [["Mg", "4i", 0.3802, 0, 0.2372], ["Pd", "2a", 0, 0, 0], ["F", "4i", 0.1707, 0, 0.2739], ["F", "4i", 0.4044, 0, 0.7397], ["F", "8j", 0.1004, 0.2038, 0.7707]], "relaxed_in": "r²SCAN", "starting_structure": "a calculated one from the Alexandria database"}, "values": {"conductivity_W_per_m_K": 3.0, "conductivity_by_axis_W_per_m_K": {"a": 2.6, "b": 3.5, "c": 2.9}, "isotopically_pure_conductivity_W_per_m_K": 3.0, "conductivity_in_100_nm_grains_W_per_m_K": 2.5, "conductivity_by_axis_within_one_100_nm_grain_W_per_m_K": {"a": 2.1, "b": 3.0, "c": 2.5}, "frequency_below_which_heat_is_carried_in_100_nm_grains_cm-1": {"50%": 76, "90%": 258}, "percent_of_heat_by_the_lowest_three_branches_in_100_nm_grains": 61, "lattice_thermal_diffusivity_mm2_per_s": 0.89, "isochoric_heat_capacity_MJ_per_m3_K": 3.37, "heat_carriers": {"median_free_path_nm": 10, "median_speed_km_per_s": 2.7, "median_lifetime_ps": 3.4, "percent_of_heat_capacity_that_carries_half_the_heat": 0.97}, "frequency_below_which_heat_is_carried_cm-1": {"50%": 61, "90%": 239}, "percent_of_heat_by_frequency_cm-1": {"0 to 50": 38, "50 to 100": 30, "100 to 150": 11, "150 to 200": 8, "200 to 250": 4, "250 to 300": 4, "300 to 350": 2, "over 350": 4}, "percent_of_heat_by_branch": {"1": 28, "2": 25, "3": 14, "4": 7, "5": 3, "6": 4, "7 to 33": 18}, "modes_that_carry_the_most_heat": [{"branch": 2, "at": "q = (1/5, 0, 0)", "equivalent_wavevectors": 2, "frequency_cm-1": 17, "speed_km_per_s": 2.4, "lifetime_ps": 80, "percent_of_heat": 2.9}, {"branch": 1, "at": "q = (0, 1/7, 0)", "equivalent_wavevectors": 2, "frequency_cm-1": 16, "speed_km_per_s": 2.3, "lifetime_ps": 81, "percent_of_heat": 2.7}, {"branch": 1, "at": "q = (0, 1/7, 1/11)", "equivalent_wavevectors": 4, "frequency_cm-1": 24, "speed_km_per_s": 3.0, "lifetime_ps": 24, "percent_of_heat": 2.4}, {"branch": 2, "at": "q = (0, 1/7, 0)", "equivalent_wavevectors": 2, "frequency_cm-1": 21, "speed_km_per_s": 2.9, "lifetime_ps": 42, "percent_of_heat": 2.3}, {"branch": 1, "at": "q = (0, 0, 1/11)", "equivalent_wavevectors": 2, "frequency_cm-1": 17, "speed_km_per_s": 3.1, "lifetime_ps": 32, "percent_of_heat": 2.1}, {"branch": 1, "at": "q = (1/5, 1/7, 0)", "equivalent_wavevectors": 4, "frequency_cm-1": 25, "speed_km_per_s": 2.6, "lifetime_ps": 26, "percent_of_heat": 1.9}, {"branch": 2, "at": "q = (0, 0, 1/11)", "equivalent_wavevectors": 2, "frequency_cm-1": 20, "speed_km_per_s": 2.7, "lifetime_ps": 38, "percent_of_heat": 1.9}, {"branch": 3, "at": "q = (1/5, 0, 0)", "equivalent_wavevectors": 2, "frequency_cm-1": 42, "speed_km_per_s": 5.6, "lifetime_ps": 9.1, "percent_of_heat": 1.9}], "heat_capacity_weighted_anharmonic_linewidth_percent_of_frequency": 6.1, "cubic_forces_at_classical_thermal_displacements_percent_of_harmonic": 23, "four_phonon_percent_of_heat_carrying_phonons_scattering": 23, "tunnelling_percent_of_conductivity": 20}, "ground_state": {"method": "r²SCAN", "program": "dft", "energy_above_hull_meV_per_atom": 70, "magnetic_order": "none"}, "notes_on_the_results": {"notes": ["The conductivity would be 29% higher without four-phonon scattering, and unchanged in the relaxation-time approximation.", "Our own correction for the longest sound waves, which phono3py's mesh samples poorly, gives 11% of the conductivity.", "The grains' walls are taken to scatter every phonon. The conductivity in grains includes 0.61 W/(m K) of tunnelling, which was calculated again with the walls' scattering added to the modes' widths. The values by axis within one grain include tunnelling.", "Tunnelling isn't calculated again for the mean values without four-phonon scattering and with one isotope of each element, but is held at 0.61 W/(m K).", "By the fitted force constants, the lowest optical mode at Γ is 81 cm⁻¹, with 99% of its kinetic energy on F (58% on F3 and 35% on F1); and the lowest mode of the waves that double the cell, at the zone-boundary point q = (1, 0, 0), is 49 cm⁻¹, moving the atoms mostly along c, with 49% of its kinetic energy on F (30% on F3 and 13% on F1) and 43% on Pd. A mode can be low because its atoms are heavy, so these shares needn't show which atom is held most loosely.", "At 600 K its phonons are strongly damped. Heat then also shifts their frequencies, which is left out, and can change the value by a third or more.", "A separate calculation of its harmonic spectrum, by frozen waves, found no imaginary mode at its own wavevectors."]}, "run_times": {"this_property": ["Drawing of randomly displaced supercells: 2 s on 4 vCPUs (AMD EPYC).", "r²SCAN single point, 104 runs: from 10 s (33 atoms, 2×2×2 k-mesh) to 43 s (55 atoms, 6 k-points) on 4 vCPUs (Intel Xeon), summing to 45 min.", "r²SCAN single point, 28 runs (55 atoms): from 8 s (2×2×2 k-mesh) to 22 s (12 k-points) on 16 vCPUs (Intel Xeon), summing to 5.4 min.", "r²SCAN DFPT permittivity and Born charges with their ground state (11 atoms, 120 k-points, further k-points of its own for the field's response): 26 s on 16 vCPUs (Intel Xeon).", "phono3py and FourPhonon, phonon Boltzmann transport with three-phonon scattering and randomly sampled four-phonon processes, after a fit of force constants to given forces (11 atoms, 770 three-phonon q-points): 5.3 min on 16 vCPUs (AMD EPYC).", "Together these used 6.0 vCPU-hours."]}}